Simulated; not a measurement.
{"formula": "V3Si2O5(OH)4", "space_group": "P31m", "property": "band gap", "method": {"name": "HSE06, without phonons or spin–orbit coupling", "program": "dft", "known_error": "In our tests on seven magnetic oxides of Ti or V, HSE06's gap was 0.9 to 2.2 eV wider than the measured one."}, "notes": ["Whether the gap is direct is judged in the zone of the magnetic cell, which is twice as large as the crystal's primitive cell and folds its bands.", "HSE06 can hold up moments and open a false gap in a compound that is really a metal, as many with one d electron or a mixed valence are.", "The remaining notes are on the crystal's structure and ground state.", "r²SCAN+U+rVV10 can choose the wrong magnetic order, or give one to a crystal that really has none."], "caution": "The crystal's structure or ground state is in some doubt; see the notes after the results.", "values": {"band_gap_eV": 1.82, "gap_type": "indirect", "least_direct_gap_eV": 2.05, "sizes_of_the_largest_moments_within_atomic_spheres_μB": {"V": 2.19}}, "structure": {"cell": {"a": 5.339, "c": 7.365}, "sites": [["V", "3c", 0.3324, 0, 0], ["H", "1a", 0, 0, 0.2909], ["H", "3c", 0.657, 0, 0.7213], ["Si", "2b", "1/3", "2/3", 0.3826], ["O", "1a", 0, 0, 0.1603], ["O", "2b", "1/3", "2/3", 0.166], ["O", "3c", 0.5117, 0, 0.4626], ["O", "3c", 0.6664, 0, 0.8519]], "relaxed_in": "r²SCAN+U+rVV10 (U = 1 eV on V)", "starting_structure": "a calculated one from the Open Quantum Materials Database"}, "ground_state": {"method": "r²SCAN+U+rVV10", "program": "dft", "energy_above_hull_meV_per_atom": 42, "band_gap_eV": 0.82, "magnetic_order": "antiferromagnetic", "kind_of_order_is_decided_in_this_method": false}, "notes_on_the_results": {"notes": ["The remaining notes are on the crystal's structure and ground state.", "The magnetic order is undecided, since the lowest states are too close to rank with confidence.", "A non-collinear magnetic order, of which none was calculated, is likely to be lower.", "In its magnetic order, a distortion strains the crystal by up to 1.8% and shifts atoms by up to 0.02 Å, which is averaged out in the structure that is given."]}, "run_times": {"this_property": ["HSE06 single point with band energies (36 atoms, 24 k-points, bands at 5 k-points, spin-polarised): 3.6 min on 16 vCPUs (Intel Xeon)."]}}